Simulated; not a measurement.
{"formula": "MnPa6Cl15", "space_group": "Fmm2", "property": "band gap", "method": {"name": "HSE06, without phonons or spin–orbit coupling", "program": "dft", "known_error": "We have no test on such magnets, and in our tests on four magnetic dioxides of actinides HSE06 missed the measured gap by 0.3 eV on average."}, "notes": ["Spin–orbit coupling, which is left out, splits the 5f bands of protactinium, and may change this gap markedly.", "HSE06 can hold up moments and open a false gap in a compound that is really a metal, as many with one d electron or a mixed valence are.", "Coordinates of k are in the reciprocal axes of the conventional cell.", "The remaining notes are on the crystal's structure and ground state.", "Few compounds of Pa have been made, so a missing competing phase is likelier than usual.", "A partly filled 5f shell has several states in r²SCAN, and a calculation can end in one that is up to 0.1 eV per atom above the lowest, with another gap and another ranking of the magnetic orders. An order of the 5f electrons can distort a crystal far more here than it really does: in our tests it strained a cubic one by 3.5%.", "r²SCAN puts the filled 5f levels of protactinium too high and the empty ones too low, so the real gap may be much wider than r²SCAN's, as it was by 1.5 to 2 eV in our tests of three dioxides.", "r²SCAN+U+rVV10 can choose the wrong magnetic order, or give one to a crystal that really has none."], "caution": "The crystal's structure or ground state is in some doubt; see the notes after the results.", "values": {"band_gap_eV": 0.77, "gap_type": "direct", "valence_top_at": "zone-boundary point k = (0, 1, 1)", "conduction_bottom_at": "zone-boundary point k = (0, 1, 1)", "least_direct_gap_eV": 0.77, "band_gap_with_spin_orbit_eV": null, "sizes_of_the_largest_moments_within_atomic_spheres_μB": {"Mn": 1.66, "Pa": 1.04}}, "structure": {"cell": {"a": 10.257, "b": 15.837, "c": 15.821}, "sites": [["Mn", "4a", 0, 0, 0], ["Pa", "8c", 0, 0.1258, 0.1244], ["Pa", "8c", 0, 0.1256, 0.8731], ["Pa", "8d", 0.23, 0, 0.9982], ["Cl", "4a", 0, 0, 0.2447], ["Cl", "4a", 0, 0, 0.4973], ["Cl", "4a", 0, 0, 0.7526], ["Cl", "8c", 0, 0.2461, 0.9987], ["Cl", "8c", 0, 0.2495, 0.2491], ["Cl", "16e", 0.2366, 0.1228, 0.3754], ["Cl", "16e", 0.2369, 0.1232, 0.6215]], "relaxed_in": "r²SCAN+U+rVV10 (U = 1.7 eV on Mn)", "starting_structure": "a calculated one from the Alexandria database"}, "ground_state": {"method": "r²SCAN+U+rVV10", "program": "dft", "energy_above_hull_meV_per_atom": 146, "band_gap_eV": 0.27, "band_gap_with_spin_orbit_eV": 0.23, "magnetic_order": "ferrimagnetic"}, "notes_on_the_results": {"notes": ["Both edges belong to the majority spin.", "HSE06 with spin–orbit coupling isn't set up here for magnets. The change that the coupling makes in r²SCAN+U+rVV10 would leave a gap of 0.72 eV, but what it does to this partly filled shell there needn't hold in HSE06.", "The remaining notes are on the crystal's structure and ground state.", "The crystal's structure is within 0.1 Å of space group I4/mmm.", "The crystal's relaxation began in space group Im-3m with 22 atoms in the primitive cell, and didn't keep that symmetry.", "The lowest calculated mixture of competing phases rests on the fitted energy of Mn, with which that metal's compounds are usually off by 0.1 eV for each of its atoms, and seldom by over 0.3. Alloys and other metal-rich compounds of Mn are left out in r²SCAN+U+rVV10, and one of them might lower the mixture.", "The ground state's moments on protactinium are the spins alone, without the orbital moments that spin–orbit coupling brings. The real moments on protactinium, and their order, may be quite different, or they may vanish.", "Against the structure on which the magnetic orders were first compared, the lowest one's relaxation strains the crystal by up to 5.3% and shifts atoms by up to 0.15 Å."]}, "run_times": {"this_property": ["HSE06 single point with band energies, 3 runs (22 atoms, 16 k-points, spin-polarised): from 6.9 min (bands at 2 k-points) to 18 min (bands at 5 k-points) on 32 vCPUs (Intel Xeon), summing to 37 min.", "PBEsol+U single point, 6 runs (22 atoms, 4 k-points, spin-polarised): 79 s to 6.5 min each on 4 vCPUs (Intel Xeon), summing to 13 min.", "PBEsol+U search for the lowest filling of the orbitals (22 atoms, 4 k-points, spin-polarised, light settings): 14 min on 4 vCPUs (Intel Xeon).", "Together these used 21 vCPU-hours."]}}